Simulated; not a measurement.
{"formula": "ZrGe3", "space_group": "Cmcm", "property": "plasma frequency and Fermi velocity", "method": {"name": "r²SCAN", "program": "The DFT code and BoltzTraP2 26.3.1", "known_error": "In our tests on 28 metals, its plasma frequencies missed the measured ones by 13% in the median and were mostly too high, most of all in the magnets Fe and FeSn, at 1.7 and 2.6 times the measured."}, "caution": "Some of these results are doubtful; see the notes after them.", "values": {"plasma_frequency_eV": null, "rms_fermi_velocity_1e5_m_per_s": null, "resistivity_times_mean_free_path_1e-16_ohm_m2": null}, "structure": {"cell": {"a": 3.867, "b": 19.774, "c": 3.842}, "sites": [["Zr", "4c", 0, 0.0833, 0.25], ["Ge", "4c", 0, 0.4562, 0.25], ["Ge", "4c", 0, 0.6878, 0.25], ["Ge", "4c", 0, 0.8122, 0.25]], "relaxed_in": "r²SCAN", "starting_structure": "a calculated one from the Alexandria database"}, "ground_state": {"method": "r²SCAN", "program": "dft", "energy_above_hull_meV_per_atom": 99, "magnetic_order": "none"}, "notes_on_the_results": {"notes": ["The sums over the Fermi surface are at 300 K, without spin–orbit coupling. The plasma frequency is Drude's, unscreened. All electrons are taken to have one mean free path λ, which isn't calculated. Correlations that make electrons heavier are left out. The figures below failed a check, so they are only a guide, and aren't given as values.", "The plasma frequency is 4.51 eV along c, 4.37 along a and 2.72 along b, with a root mean square of 3.95. The root-mean-square velocity is 6.43 × 10⁵ m/s. On their own k-mesh, these sums have 0.26 states per eV and atom at the Fermi level.", "The resistivity times λ is 17.5 × 10⁻¹⁶ Ω m² along c, 19.6 along a and 36.7 along b, with a harmonic mean of 22.2.", "These figures aren't quite converged: between the two densest k-meshes that were used, the lowest, the middle and the highest plasma frequency differ by 0.01, 0.16 and 0.18 eV, and their root mean square by 3%.", "These figures fail our check of the slopes at some points, where the interpolated ones are about 7% too shallow."]}, "run_times": {"this_property": ["r²SCAN single point with band energies (8 atoms, 280 k-points, bands at 98 k-points): 19 s on 4 vCPUs (AMD EPYC).", "r²SCAN single point with band energies, 15 runs (8 atoms, 280 k-points): from 11 s (bands at 320 k-points) to 69 s (bands at 2,442 k-points) on 16 vCPUs (AMD EPYC), summing to 7.4 min.", "BoltzTraP2, band interpolation and Boltzmann transport, 4 runs (8 atoms): from 5 s (3 bands, 98 irreducible k-points) to 21 s (4 bands, 1,629 irreducible k-points) on 4 vCPUs (AMD EPYC), summing to 43 s.", "BoltzTraP2, band interpolation and Boltzmann transport, 2 runs (8 atoms, 4 bands): 1.8 min (4,416 irreducible k-points) and 11 min (12,213 irreducible k-points) on 32 vCPUs.", "Together these used 9.0 vCPU-hours."]}}